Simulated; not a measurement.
{"material": "amorphous In₆₈Sn₂₁Zn₁₁ oxide", "family": "amorphous oxide semiconductors", "design": {"base": "In", "second": "Zn", "second_percent": 11, "third": "Sn", "third_percent": 21, "fourth": null, "fourth_percent": 0}, "nominal_atomic_percent": {"In": 26.67, "O": 60.78, "Sn": 8.24, "Zn": 4.31}, "method": "One cell of this glass, which learned potentials quenched from the melt and DFT then relaxed. One cell's values scatter about the glass's. Springs kept the hot anions from pairing. So fast a quench leaves more disorder than a real glass has, and the composition may really crystallise or unmix. VASP then calculated the cells in r²SCAN+rVV10 at one k-point, without spin. A cell counts as relaxed if no force is over 0.15 eV/Å. A learned potential proposes how the ions follow a strain or a field, and directions in which it slides are pinned. That can leave one cell's modulus a fifth too high. The moduli are Voigt's averages, an upper bound. Neighbours are counted within 1.32 times the cation's usual distance to its three nearest anions, and their means are over the cations. The mean bond length averages each kind of bond's median. The formation energy is from the elements' crystals and molecules, whose runs had their own cutoff and k-meshes, with no correction. The electrons' responses are plain r²SCAN's. The spectrum is of independent electrons on a finer mesh, with the empty bands raised by HSE06's shift. Tauc's line is fitted where α is 30,000 to 200,000 per cm, and no gap is given where it ends well below the cells' lowest transitions. The index is at 633 nm, from ε∞ in a finite field, with that spectrum's dispersion.", "check_against_measurements": {"summary": "Against measurements on dense films and bulk glasses of oxides and oxynitrides, this method's mean error, and its root-mean-square error in a change, were: density 1% low and 5% (45 cases); Young's modulus 18% low and 21% (29 cases); index 1% high and 3% (34 cases); dielectric constant κ 3% low and 37% (76 cases); Tauc gap 13% low and 23% (31 cases, and 1 with no value). Over amorphous materials of all sorts, they were 1% high and 2% for 50 bond lengths, and 1% high and 13% for 53 coordination numbers. No formation energy or thermal conductivity was compared.", "properties": {"density": {"bar": "met", "least_change_taken_as_resolved": "12%"}, "Young's modulus": {"bar": "missed, with an error in a change of 21% (23% among films), against a bar of 11% and 64% for predicting no change", "least_change_taken_as_resolved": "26%"}, "refractive index": {"bar": "missed, with an error in a change of 4.1% among films, against a bar of 3.5% and 19% for predicting no change", "least_change_taken_as_resolved": "7%"}, "dielectric constant κ": {"bar": "missed, with an error in a change of 37% (45% among films), against a bar of 15% and 90% for predicting no change", "least_change_taken_as_resolved": "57%"}, "mean bond length": {"bar": "missed, with an error in a change of 2.7% among films, against a bar of 2% and 22% for predicting no change", "least_change_taken_as_resolved": "4%"}, "mean coordination number": {"bar": "missed, with an error in a change of 13% (15% among films), against a bar of 10% and 69% for predicting no change", "least_change_taken_as_resolved": "17%"}}}, "atoms_in_the_cell": {"In": 26, "O": 59, "Sn": 8, "Zn": 4}, "density_g_per_cm3": 6.694, "youngs_modulus_gpa": 95.61, "mean_coordination": 5.421, "mean_bond_length_angstrom": 2.125, "formation_energy_ev_per_atom": -1.739, "bulk_modulus_gpa": 112.478, "shear_modulus_gpa": 35.194, "failures": [], "structure_from_the_learned_potential": {"cubic_cell_side_angstrom": 10.871, "positions_angstrom": {"In": [[4.046, 6.852, 6.644], [0.461, 8.287, 1.252], [5.482, 9.08, 9.047], [10.217, 2.301, 1.376], [9.456, 4.109, 9.593], [2.811, 7.742, 3.849], [3.74, 2.167, 3.286], [1.052, 4.955, 1.51], [5.659, 6.936, 1.184], [9.855, 8.183, 4.582], [8.954, 7.727, 9.735], [6.022, 4.752, 3.832], [7.641, 6.527, 6.521], [8.37, 9.932, 1.423], [4.148, 4.126, 0.553], [8.672, 0.91, 4.344], [7.112, 2.458, 1.544], [0.594, 6.355, 7.116], [7.731, 10.091, 6.964], [1.876, 4.076, 9.214], [3.108, 7.051, 9.762], [6.356, 4.85, 9.079], [2.853, 0.903, 8.41], [8.612, 6.249, 1.708], [5.949, 1.539, 9.595], [2.305, 1.393, 0.562]], "O": [[4.531, 8.328, 2.581], [3.21, 3.574, 4.809], [10.397, 1.655, 7.341], [10.006, 9.402, 10.785], [7.778, 7.983, 0.648], [0.197, 4.652, 5.466], [7.758, 5.235, 4.959], [9.853, 10.188, 8.151], [9.623, 7.119, 6.376], [1.678, 10.204, 7.492], [9.831, 6.418, 3.455], [2.446, 5.373, 10.843], [2.603, 5.787, 8.08], [9.206, 10.052, 5.502], [2.145, 6.712, 5.636], [8.644, 1.131, 2.284], [4.569, 0.061, 9.355], [4.958, 6.42, 4.757], [3.967, 0.691, 1.601], [5.793, 3.532, 5.643], [4.987, 5.923, 10.278], [8.915, 2.225, 10.518], [0.815, 9.304, 5.043], [3.86, 8.241, 8.194], [1.871, 9.065, 2.519], [10.495, 6.464, 0.752], [8.154, 4.226, 2.327], [4.982, 5.192, 2.078], [0.349, 3.577, 10.827], [7.121, 8.407, 5.66], [4.976, 8.63, 0.109], [3.271, 2.619, 9.989], [4.143, 1.002, 6.715], [0.704, 0.774, 1.732], [2.739, 0.543, 4.129], [5.739, 2.663, 3.057], [8.747, 2.834, 5.168], [2.664, 3.154, 1.779], [1.304, 0.535, 9.809], [2.009, 6.062, 2.942], [0.068, 4.575, 8.224], [6.087, 3.265, 10.768], [9.973, 9.348, 2.749], [10.86, 7.632, 8.765], [6.929, 6.87, 2.905], [1.889, 8.583, 10.529], [4.187, 8.79, 5.226], [10.782, 3.701, 2.823], [8.187, 5.695, 10.1], [6.662, 9.82, 2.919], [5.922, 6.222, 7.563], [6.678, 0.294, 0.517], [2.258, 2.847, 7.455], [7.045, 0.808, 5.683], [7.501, 1.092, 8.22], [8.018, 4.015, 7.922], [10.856, 1.023, 4.635], [5.414, 3.068, 8.115], [7.424, 8.72, 8.523]], "Sn": [[0.056, 10.779, 6.406], [0.995, 10.619, 3.436], [5.909, 8.187, 4.113], [7.287, 2.618, 6.652], [0.63, 9.534, 9.247], [9.459, 4.505, 4.161], [4.076, 2.995, 6.52], [5.179, 10.058, 1.512]], "Zn": [[3.605, 10.507, 5.572], [1.904, 4.978, 4.527], [0.287, 3.205, 6.674], [9.39, 1.104, 8.956]]}}, "structure_relaxed_by_dft": {"cubic_cell_side_angstrom": 10.844, "positions_angstrom": {"In": [[4.049, 6.828, 6.636], [0.473, 8.242, 1.264], [5.47, 9.052, 9.027], [10.172, 2.299, 1.365], [9.437, 4.085, 9.552], [2.747, 7.798, 3.869], [3.713, 2.167, 3.299], [1.056, 4.937, 1.507], [5.623, 6.93, 1.191], [9.812, 8.154, 4.565], [8.949, 7.7, 9.707], [6.017, 4.734, 3.817], [7.624, 6.498, 6.519], [8.35, 9.903, 1.405], [4.144, 4.11, 0.562], [8.646, 0.888, 4.322], [7.082, 2.428, 1.538], [0.599, 6.329, 7.083], [7.703, 10.059, 6.942], [1.87, 4.057, 9.185], [3.105, 7.019, 9.736], [6.343, 4.84, 9.078], [2.855, 0.904, 8.384], [8.58, 6.22, 1.682], [5.93, 1.542, 9.56], [2.288, 1.397, 0.558]], "O": [[4.503, 8.314, 2.592], [3.205, 3.596, 4.8], [10.371, 1.645, 7.324], [9.998, 9.371, 10.759], [7.75, 7.969, 0.632], [0.21, 4.649, 5.441], [7.748, 5.211, 4.955], [9.845, 10.144, 8.133], [9.599, 7.095, 6.362], [1.702, 10.174, 7.447], [9.794, 6.401, 3.43], [2.438, 5.347, 10.814], [2.639, 5.739, 8.047], [9.191, 10.015, 5.495], [2.148, 6.708, 5.627], [8.619, 1.113, 2.27], [4.558, 0.056, 9.327], [4.993, 6.391, 4.785], [3.934, 0.691, 1.623], [5.785, 3.513, 5.621], [4.971, 5.914, 10.266], [8.866, 2.212, 10.485], [0.829, 9.255, 5.007], [3.843, 8.225, 8.174], [1.892, 9.099, 2.471], [10.467, 6.435, 0.724], [8.118, 4.202, 2.319], [4.933, 5.195, 2.094], [0.35, 3.547, 10.786], [7.12, 8.382, 5.644], [4.955, 8.623, 0.115], [3.275, 2.602, 9.964], [4.156, 1.031, 6.698], [0.687, 0.784, 1.72], [2.71, 0.556, 4.161], [5.706, 2.657, 3.037], [8.741, 2.811, 5.149], [2.641, 3.156, 1.785], [1.302, 0.525, 9.779], [1.945, 6.13, 2.923], [0.072, 4.562, 8.19], [6.073, 3.267, 10.745], [9.947, 9.323, 2.743], [0.013, 7.599, 8.73], [6.911, 6.849, 2.893], [1.898, 8.544, 10.507], [4.184, 8.771, 5.229], [10.75, 3.691, 2.808], [8.173, 5.672, 10.091], [6.652, 9.799, 2.922], [5.916, 6.223, 7.577], [6.643, 0.303, 0.515], [2.239, 2.829, 7.429], [7.02, 0.793, 5.652], [7.482, 1.089, 8.191], [8.0, 4.017, 7.894], [10.825, 1.021, 4.629], [5.385, 3.092, 8.112], [7.414, 8.691, 8.504]], "Sn": [[0.062, 10.745, 6.388], [0.987, 10.61, 3.417], [5.891, 8.161, 4.11], [7.282, 2.607, 6.621], [0.65, 9.498, 9.226], [9.442, 4.491, 4.153], [4.065, 3.022, 6.514], [5.157, 10.04, 1.527]], "Zn": [[3.574, 10.474, 5.609], [1.919, 4.999, 4.497], [0.304, 3.183, 6.633], [9.372, 1.086, 8.941]]}}, "run_times": ["melt and quench on the learned potential PET-MAD-S 1.6 (with VASP's single points, to correct its pressure), 6 runs (97 to 99 atoms): 3,583 to 6,201 s each on 16 vCPUs (AMD EPYC, Intel Xeon).", "r²SCAN+rVV10 relaxation in VASP, 6 runs (97 to 99 atoms): 734 to 3,313 s each on 16 vCPUs (AMD EPYC, Intel Xeon).", "r²SCAN response to a field in VASP, 4 runs (97 to 99 atoms): 2,411 to 3,511 s each on 16 vCPUs (AMD EPYC).", "r²SCAN+rVV10 force constants in VASP, 4 runs (97 to 99 atoms): 1,534 to 2,074 s each on 16 vCPUs (AMD EPYC).", "r²SCAN+rVV10 elastic constants in VASP, 6 runs (97 to 99 atoms): 2,347 to 4,231 s each on 16 vCPUs (AMD EPYC).", "HSE06 levels in VASP, 4 runs (97 to 99 atoms): 265 to 408 s each on 16 vCPUs (AMD EPYC).", "r²SCAN optical spectrum in VASP, 4 runs (97 to 99 atoms): 1,365 to 2,570 s each on 16 vCPUs (AMD EPYC)."]}